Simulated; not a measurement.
{"formula": "Ca3AgO4", "space_group": "Pm-3m", "property": "magnetic ground state among collinear orders", "method": {"name": "r²SCAN", "program": "dft", "known_error": "On oxides and halides that come out as metals without a U in our tests, it told rightly whether a magnet has a net moment or is an antiferromagnet in 25 of 44, and gave moments to 32 of 38 that have no magnetic order. Its competing phases and elements may have used one too. Put on one zero, their energies agreed within 0.13 meV per atom in nine of ten, but about one magnetic run in fifty ended in another state."}, "caution": "Some of these results are doubtful; see the notes after them.", "structure": {"cell": {"a": 4.745}, "sites": [["Ag", "1a", 0, 0, 0], ["Ca", "3c", 0, 0.5, 0.5], ["O", "1b", 0.5, 0.5, 0.5], ["O", "3d", 0.5, 0, 0]], "relaxed_in": "r²SCAN", "starting_structure": "a calculated one from the Open Quantum Materials Database"}, "values": {"magnetic_order": "none", "kind_of_order_is_decided_in_this_method": true, "net_moment_μB_per_formula_unit": 0.0}, "ground_state": {"method": "r²SCAN", "program": "dft", "energy_above_hull_meV_per_atom": 8}, "notes_on_the_results": {"notes": ["No lower state came from starting with parallel or opposed spins. The first, coarse run had moments, which died in the relaxation.", "By the formula's charges, there are holes on its Ag or its anions, which r²SCAN may spread too far. So the real crystal may have moments or a gap, as most other salts with such holes do in our calculations."]}}